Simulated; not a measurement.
{"material": "amorphous SiO₂/largely crystalline HfO₂ with an oxide layer of 75% C and 25% Lu", "family": "dipole layers between amorphous silica and largely crystalline hafnia", "design": {"dopant": "Lu", "codopant": "C", "share": 75}, "added_cations_1e14_per_cm2": {"C": 5.44, "Lu": 1.81}, "method": "Learned potentials made this structure. NEP89 quenched the two films, and PET-MAD relaxed them, and then, with every mass set to 25 u, melted the middle of the stack at 5000 K, held it at 3200 K for 4.5 ps, cooled it to 1400 K in 9 ps and then to 100 K, and relaxed it. r²SCAN at 500 eV (PAW, Γ point, dipole correction) then relaxed it for up to 12 steps, towards 0.12 eV/Å. Atoms tagged 0 stayed where the potentials put them, and those tagged 2 moved as one body. The undoped stacks' and crystalline oxides' values were calculated beforehand in the DFT code, with the same PAW files. A threshold shift is the vacuum step of a blank, which is the same stack with a layer of HfO₂, less this stack's. In trials with C alone, no chain of bonds joined the silica to the hafnia in 12 of 16 cells. The shift of such a cell is that of two separate faces with the oxide between them, and not of a bonded gate stack. About half of the carbon was free CO₂.", "check_against_measurements": "This method missed its check: for six elements, differences between mean shifts were 0.32 V off, where 0.25 was allowed and predicting no change gives 0.44. That supports a large change's direction, and not its size. The other quantities are unchecked. No measured shift was compared for C. No measured shift was compared for Lu.", "limits": "There is no silicon channel, gate metal or fixed charge, and the layer was put at the interface by hand. The potentials have no explicit long-range electrostatics. PET-MAD's energies favour large dipoles more than r²SCAN's do, so it probably exaggerates differences between layers. The slab's free faces can set its gap. The melt's height is fixed by an assumed volume for each oxide, which the added thickness mostly repeats.", "note": "This is one small glass. Its step scatters from glass to glass by 0.6 to 1.2 V, depending on the layer, so only the mean of many is a prediction. A state's shares are as the DFT code divides it among the atoms, and another division would give other shares.", "zero_of_the_shifts": "The blank only adds HfO₂ to HfO₂, which should shift nothing, yet its vacuum step lies 0.26 ± 0.05 V from that of the stack with no layer, for an unknown cause. So the zero of these shifts is unsure by about that much, and those from the blank were mostly more negative than the measured ones.", "threshold_shift_of_all_cells_V": {"mean": -0.466, "standard_error": 0.112, "cells": 119, "mean_from_the_stack_with_no_layer": -0.196}, "r2SCAN": {"vacuum_step_hafnia_less_silica_eV": 1.302, "slab_gap_eV": 1.297, "highest_filled_state_shares": {"O": 0.94, "Si": 0.0, "Hf": 0.05, "C": 0.0, "Lu": 0.01}, "lowest_empty_state_shares": {"O": 0.53, "Si": 0.46, "Hf": 0.0, "C": 0.0, "Lu": 0.0}, "threshold_shift_V": -2.278, "largest_force_left_eV_per_angstrom": 0.486, "dopants": {"C": {"effective_coordination_number": 2.46, "oxygen_bond_angstrom": 1.221, "share_of_its_oxygens_on_Si": 0.0, "share_of_its_oxygens_on_Hf": 0.47}, "Lu": {"effective_coordination_number": 5.01, "oxygen_bond_angstrom": 2.158, "share_of_its_oxygens_on_Si": 0.36, "share_of_its_oxygens_on_Hf": 0.45}}, "Si_O_Si_bridges": 45, "oxygens_on_one_Si": 5, "O_O_bonds": 0}, "structure_from_the_learned_potentials": {"cell_angstrom": [10.5, 10.5, 30.0], "elements": "O O O O O O Si O Si Si Si O O O O O Si Si Si O O O O O O Si Si Si O O O Si O O O O Si O O O O Si O O O O Si Si O O Si Si O O Si O O O O O Si Si Si Si O O O Si O O O Si O O Hf O O Hf O Hf O O O Hf O Hf O O O O Hf O Hf Hf Hf Hf O O O O O O Hf O O O Hf O Hf O O O O Hf O O Hf Hf O O O Hf O O Hf O Hf O O O Hf Hf O O O Hf Hf O O O O Hf O O O O C O O C O O O O C O O Lu O C Lu O O O C O C", "tags": "10111001101101000101001001100010000101111001000010001111001111100101010121112212222122111221211121121122211112112222121221122112211122122111222111111111111111111111111", "positions_angstrom": [[7.763, 2.44, 10.002], [5.072, 6.774, 6.452], [5.423, 5.464, 10.345], [10.268, 5.66, 19.119], [1.231, 8.393, 11.798], [7.881, 7.636, 6.115], [1.552, 8.604, 6.458], [10.205, 6.424, 11.948], [4.101, 4.965, 9.648], [4.148, 9.952, 6.29], [8.381, 0.213, 13.085], [1.348, 6.362, 9.905], [2.979, 3.093, 6.36], [3.946, 9.862, 12.615], [3.766, 5.393, 8.182], [9.77, 1.144, 8.547], [4.413, 2.364, 6.591], [6.299, 5.516, 11.789], [8.202, 1.289, 8.951], [3.306, 3.869, 10.448], [1.189, 4.68, 7.941], [5.832, 3.13, 6.283], [7.787, 7.149, 15.243], [2.469, 7.542, 7.322], [9.342, 5.638, 5.394], [1.226, 6.826, 11.501], [3.098, 0.45, 11.851], [9.357, 4.074, 5.841], [6.7, 7.83, 8.307], [0.802, 9.751, 7.321], [8.711, 7.894, 10.046], [0.252, 5.694, 8.802], [4.373, 0.968, 5.743], [9.897, 6.681, 7.802], [2.63, 5.498, 5.859], [6.934, 4.069, 12.09], [3.447, 0.871, 8.744], [7.349, 9.542, 13.378], [0.496, 9.81, 9.842], [5.359, 2.481, 11.148], [2.53, 6.207, 12.29], [7.42, 2.819, 6.563], [1.883, 1.278, 8.561], [4.141, 4.254, 12.926], [0.444, 3.66, 5.753], [4.423, 2.023, 8.18], [1.805, 4.212, 6.485], [0.62, 0.262, 8.561], [6.176, 8.608, 10.727], [3.784, 10.035, 7.883], [9.432, 7.019, 6.262], [6.34, 7.835, 6.729], [5.263, 6.419, 12.764], [9.498, 5.304, 9.809], [7.307, 8.694, 9.612], [1.244, 7.289, 17.235], [8.34, 2.939, 5.155], [7.462, 1.465, 7.496], [7.617, 6.384, 11.671], [3.624, 0.542, 10.301], [4.022, 3.11, 11.799], [8.999, 6.499, 10.834], [3.75, 5.788, 13.314], [3.541, 6.37, 6.908], [8.438, 3.956, 7.239], [7.705, 10.273, 9.376], [2.795, 9.296, 5.585], [6.959, 2.57, 11.422], [5.598, 9.187, 6.165], [9.527, 10.13, 12.06], [0.24, 7.899, 5.718], [0.47, 9.788, 11.452], [7.795, 3.065, 22.827], [9.805, 8.163, 14.718], [7.578, 6.72, 20.695], [5.545, 4.007, 17.299], [7.794, 10.066, 22.828], [3.956, 1.311, 23.324], [9.993, 1.439, 17.187], [1.291, 6.56, 24.419], [7.838, 1.313, 24.784], [10.323, 6.562, 23.025], [10.322, 3.062, 23.027], [9.942, 1.422, 19.184], [2.585, 4.811, 24.795], [1.291, 3.06, 24.42], [8.027, 7.522, 18.723], [3.724, 8.313, 21.233], [6.544, 8.338, 21.092], [7.838, 4.813, 24.782], [6.545, 3.06, 24.414], [1.227, 1.144, 20.311], [9.208, 4.811, 23.312], [2.254, 2.92, 20.688], [7.617, 9.953, 20.726], [4.74, 4.627, 19.2], [0.145, 1.311, 24.84], [8.488, 4.798, 21.151], [9.13, 8.199, 21.135], [5.398, 1.31, 24.845], [3.414, 2.932, 19.147], [5.812, 3.194, 20.002], [1.291, 10.06, 24.42], [0.144, 4.812, 24.841], [2.544, 6.564, 22.838], [8.319, 2.508, 18.952], [7.639, 2.943, 20.742], [3.736, 1.318, 15.334], [6.714, 8.653, 17.765], [10.321, 10.06, 23.029], [7.71, 9.824, 16.571], [3.65, 1.347, 21.232], [5.069, 10.061, 23.032], [6.545, 6.56, 24.413], [2.586, 1.314, 24.796], [5.398, 8.31, 24.845], [2.719, 6.711, 20.66], [9.208, 1.311, 23.312], [1.446, 8.246, 20.161], [2.543, 3.065, 22.837], [7.796, 6.565, 22.827], [5.012, 1.236, 19.548], [6.041, 5.926, 19.756], [2.586, 8.313, 24.794], [3.957, 8.31, 23.322], [5.153, 7.656, 17.022], [3.394, 6.979, 16.751], [5.398, 4.81, 24.845], [7.837, 8.312, 24.782], [3.606, 10.339, 19.131], [2.508, 9.997, 20.641], [8.372, 1.126, 16.246], [0.144, 8.31, 24.842], [5.069, 3.061, 23.032], [6.282, 10.06, 19.029], [6.545, 10.06, 24.414], [9.209, 8.311, 23.312], [9.134, 10.088, 19.269], [2.573, 8.847, 16.46], [9.026, 1.39, 21.201], [5.07, 6.56, 23.03], [3.956, 4.81, 23.324], [2.543, 10.067, 22.838], [0.428, 3.505, 19.519], [7.021, 2.742, 16.184], [3.524, 6.187, 14.831], [0.385, 4.802, 19.75], [8.998, 0.875, 14.411], [6.448, 1.09, 20.999], [6.058, 2.862, 17.04], [1.205, 5.092, 20.745], [5.021, 9.896, 15.193], [9.09, 3.882, 14.047], [5.639, 1.785, 17.596], [1.44, 8.572, 17.058], [0.447, 4.953, 14.927], [3.701, 4.854, 21.087], [5.652, 8.734, 12.672], [3.212, 1.958, 12.475], [4.358, 0.353, 15.268], [10.081, 8.129, 19.104], [3.304, 6.159, 18.656], [0.648, 9.404, 17.523], [7.542, 1.448, 12.369], [10.019, 4.413, 14.489], [1.496, 0.384, 11.98], [8.79, 7.677, 14.976]]}, "structure_after_r2SCAN": {"cell_angstrom": [10.5, 10.5, 30.0], "elements": "O O O O O O Si O Si Si Si O O O O O Si Si Si O O O O O O Si Si Si O O O Si O O O O Si O O O O Si O O O O Si Si O O Si Si O O Si O O O O O Si Si Si Si O O O Si O O O Si O O Hf O O Hf O Hf O O O Hf O Hf O O O O Hf O Hf Hf Hf Hf O O O O O O Hf O O O Hf O Hf O O O O Hf O O Hf Hf O O O Hf O O Hf O Hf O O O Hf Hf O O O Hf Hf O O O O Hf O O O O C O O C O O O O C O O Lu O C Lu O O O C O C", "tags": "10111001101101000101001001100010000101111001000010001111001111100101010121112212222122111221211121121122211112112222121221122112211122122111222111111111111111111111111", "positions_angstrom": [[7.837, 2.435, 10.013], [5.072, 6.774, 6.452], [5.488, 5.336, 10.28], [10.878, 4.901, 18.662], [1.295, 8.393, 11.764], [7.881, 7.636, 6.115], [1.552, 8.604, 6.458], [10.255, 6.428, 11.902], [4.165, 4.842, 9.592], [4.148, 9.952, 6.29], [8.464, 0.149, 13.088], [1.34, 6.404, 9.843], [2.979, 3.093, 6.36], [3.944, 9.723, 12.555], [3.766, 5.393, 8.182], [9.77, 1.144, 8.547], [4.413, 2.364, 6.591], [6.34, 5.424, 11.745], [8.202, 1.289, 8.951], [3.354, 3.718, 10.34], [1.189, 4.68, 7.941], [5.832, 3.13, 6.283], [8.489, 6.761, 14.918], [2.469, 7.542, 7.322], [9.342, 5.638, 5.394], [1.272, 6.838, 11.444], [3.145, 0.371, 11.849], [9.357, 4.074, 5.841], [6.7, 7.83, 8.307], [0.802, 9.751, 7.321], [8.72, 7.875, 10.026], [0.252, 5.694, 8.802], [4.373, 0.968, 5.743], [9.897, 6.681, 7.802], [2.63, 5.498, 5.859], [6.955, 3.985, 12.107], [3.447, 0.871, 8.744], [7.506, 9.393, 13.287], [0.555, 9.79, 9.819], [5.444, 2.391, 11.04], [2.605, 6.17, 12.136], [7.42, 2.819, 6.563], [1.883, 1.278, 8.561], [4.226, 4.188, 12.728], [0.444, 3.66, 5.753], [4.423, 2.023, 8.18], [1.805, 4.212, 6.485], [0.62, 0.262, 8.561], [6.197, 8.568, 10.749], [3.784, 10.035, 7.883], [9.432, 7.019, 6.262], [6.34, 7.835, 6.729], [5.302, 6.354, 12.667], [9.512, 5.277, 9.792], [7.31, 8.685, 9.629], [1.713, 7.027, 17.039], [8.34, 2.939, 5.155], [7.462, 1.465, 7.496], [7.653, 6.291, 11.623], [3.645, 0.533, 10.287], [4.098, 2.976, 11.696], [9.027, 6.485, 10.816], [3.796, 5.686, 13.157], [3.541, 6.37, 6.908], [8.438, 3.956, 7.239], [7.699, 10.264, 9.351], [2.795, 9.296, 5.585], [7.022, 2.493, 11.433], [5.598, 9.187, 6.165], [9.572, 10.137, 11.97], [0.24, 7.899, 5.718], [0.52, 9.783, 11.433], [8.352, 2.322, 22.402], [10.353, 8.073, 14.485], [8.1, 5.993, 20.263], [5.72, 3.39, 16.848], [8.351, 9.323, 22.402], [4.513, 0.568, 22.899], [10.54, 0.731, 16.776], [1.848, 5.817, 23.994], [8.395, 0.57, 24.359], [10.88, 5.819, 22.6], [10.879, 2.319, 22.602], [10.589, 0.56, 18.744], [3.142, 4.068, 24.37], [1.848, 2.317, 23.995], [8.589, 6.787, 18.282], [4.289, 7.566, 20.799], [7.08, 7.633, 20.621], [8.395, 4.069, 24.357], [7.102, 2.316, 23.989], [1.796, 0.391, 19.947], [9.765, 4.068, 22.887], [2.782, 2.178, 20.295], [8.129, 9.262, 20.331], [5.23, 3.946, 18.843], [0.702, 0.568, 24.415], [9.032, 4.053, 20.673], [9.665, 7.44, 20.724], [5.956, 0.567, 24.42], [3.961, 2.186, 18.77], [6.443, 2.531, 19.47], [1.848, 9.316, 23.995], [0.701, 4.069, 24.416], [3.102, 5.821, 22.413], [8.791, 1.539, 18.421], [8.241, 2.2, 20.278], [3.646, 0.825, 15.512], [7.299, 8.014, 17.383], [10.878, 9.317, 22.604], [8.166, 9.277, 16.213], [4.223, 0.614, 20.809], [5.626, 9.317, 22.607], [7.102, 5.816, 23.988], [3.143, 0.571, 24.371], [5.955, 7.566, 24.42], [3.203, 6.001, 20.315], [9.765, 0.568, 22.887], [1.948, 7.523, 19.892], [3.1, 2.322, 22.412], [8.353, 5.821, 22.402], [5.564, 0.575, 19.128], [6.56, 5.245, 19.296], [3.143, 7.57, 24.369], [4.514, 7.567, 22.897], [5.699, 7.146, 16.538], [3.871, 6.594, 16.587], [5.955, 4.067, 24.42], [8.394, 7.569, 24.356], [4.197, 9.627, 18.723], [3.098, 9.266, 20.237], [8.65, 0.708, 16.366], [0.701, 7.566, 24.417], [5.626, 2.317, 22.607], [6.822, 9.427, 18.618], [7.102, 9.316, 23.989], [9.766, 7.567, 22.886], [9.598, 9.32, 18.849], [3.167, 8.54, 16.394], [9.602, 0.659, 20.738], [5.627, 5.816, 22.605], [4.513, 4.067, 22.898], [3.1, 9.324, 22.413], [0.937, 2.717, 19.076], [7.509, 2.525, 15.856], [3.599, 5.95, 14.681], [0.942, 4.013, 19.303], [9.087, 0.768, 14.393], [6.982, 0.434, 20.602], [6.482, 2.404, 16.596], [1.758, 4.276, 20.312], [5.24, 9.712, 14.988], [9.62, 3.466, 13.163], [6.278, 1.203, 17.088], [2.059, 8.3, 17.014], [1.082, 4.297, 14.082], [4.244, 4.118, 20.685], [5.72, 8.677, 12.753], [3.363, 1.855, 12.496], [4.418, 0.005, 15.269], [10.619, 7.403, 18.765], [3.821, 5.553, 18.313], [1.386, 9.115, 17.659], [7.547, 1.34, 12.355], [10.597, 3.87, 13.634], [1.542, 0.389, 11.952], [9.405, 7.445, 14.702]]}, "run_times": ["melt and quench of 2 cells with the learned potential PET-MAD, 64 runs (167 atoms): 2,391 to 5,762 s each on 4 vCPUs (AMD EPYC, Intel Xeon).", "r²SCAN relaxation, 122 runs (167 atoms): 195 to 1,183 s each on 16 vCPUs (AMD EPYC, Intel Xeon).", "HSE06 single point, 4 runs (167 atoms): 502 to 599 s each on 16 vCPUs (AMD EPYC).", "r²SCAN relaxation (167 atoms): 534 s on 16 vCPUs (AMD EPYC)."]}